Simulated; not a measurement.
{"series": "Guests making the same hops into vacancies of amorphous Ta₂N, in which only the guest changes", "guest": "Si", "host": "amorphous Ta₂N", "what": "One Si atom on a site of Ta, hopping into a vacancy of that site's element beside it. A real glass needn't diffuse by vacancies, which can close up, above all when it's warm.", "method": "Plane-wave PAW DFT in our DFT code, in neutral cells at the host's own lattice, with a Gaussian smearing of 0.1 eV and no vibrational terms. r²SCAN relaxed the atoms to about 0.025 eV/Å, and ran climbing-image elastic bands to 0.06, at the one k-point (¼, ¼, ¼) and without the program's default test that a top has only one unstable direction. Its energies are single points with a search for lower electronic states, on a shifted 2×2×2 mesh, with a smooth cutoff centred on 510 eV, and are extrapolated to no smearing. PBEsol and RPBE have the same structures, scaled to the host's volume in that functional, with no relaxation or search of their own, so a very low barrier can come out negative. They start from r²SCAN's state, or for a foreign guest from V to Ni afresh, with a moment on it.", "search": "The learned potential PET-MAD-S 1.6 tried 24 random vacancies, each with up to three of its nearest like atoms. 23 stayed open at both ends of a hop with a barrier, and each took its easiest such hop. r²SCAN ran 12 of them for the host's own atom, and these are among those that it confirmed. So they aren't a fair sample of all its sites, and probably favour that atom over a guest. A guest starts from that atom's band. The potential also relaxed three bowed paths for it, and r²SCAN ran the lowest that went another way, if that was about as low. Other neighbours' hops, and the vacancy's way back round the guest, weren't tried.", "definitions": "The substitution energy is that of exchanging a host atom for the guest, with both elements as reservoirs. It and the binding count from any lower state to which the host relaxed once its atom was put back (host_settled_by_eV). A vacancy's formation energy is against its own element too. The binding is positive where the guest makes the vacancy cheaper to form. The barrier is the path's top over its start. The activation over the host's own atom is the guest's barrier, less that atom's on the same hop and less the binding. An element's reference is its crystal, relaxed in each functional: diamond-type Si; body-centred cubic Ta. A rate is (kT/h) exp(−barrier/kT), with that prefactor assumed, for a guest that is already at the start. It ignores the hop back, and so is no rate of diffusion. Neighbours lie within 0.45 Å of the sum of the two covalent radii. Charges and volumes are Bader's, and are null where the program warned of unstable basins at or beside the guest, and for Be, whose charges proved erratic. Moments are Hirshfeld's, and in a host that is otherwise no magnet a small one on the cell alone may be an artefact. atoms_near lists those within 3.6 Å of the guest, by their x, y and z from it in Å. band is at the one k-point, and gives each image's distance of the guest from its start in Å, and its energy in eV. Of the other bands, an unfinished one was usually stopped as too high, so its top is no saddle, and one to no well ends under 0.05 eV below its top. band's_warnings are the program's own codes. estimated_change_at_a_relaxed_volume_eV comes from the pressures and the bulk modulus, and isn't included in any value.", "lab_check": "This sort of host hasn't been checked. In metallic glasses, changes between guests in the main method's mean activation over the host's own atom missed those in measured activation energies of diffusion by 105% of their size.", "known_errors": "Sites differ, and one guest's barriers in one host scatter by a median 60% of their mean. A missed path leaves a barrier too high. Twice as many bowed paths from another seed moved 48 barriers by a mean of 0.000 eV (0.0% of their mean size). Going from the one k-point to the mesh moved 1309 barriers of voids and vacancies by a mean of 0.05 eV (5% of their mean size), and a 3×3×3 mesh then moved 16 voids' barriers by a mean of 0.02 eV (1% of their mean size). VASP's r²SCAN, on the same structures, differed from 23 barriers by a mean of 0.005 eV (0.5% of their mean size). The test of a top's order left 13 voids' barriers unchanged, 12 of them in metallic glasses. Three more, in trial cells of nitrides, gave no comparison, as the repeat found a lower start. No larger cell was tried.", "the_host": {"cells": "3 periodic cells with no surface, chosen from four or five for a low energy and no strong Bragg peak, though so small a cell can be partly ordered or demixed. Learned potentials quenched them from the melt (NEP89, under 1 GPa, at about 600 K/ps; PET-MAD-S 1.6 at about 3000 K/ps), with springs to keep hot anions from pairing. The learned PET-MAD-S 1.6 annealed each briefly and kept whichever of 460 or more local disturbances, swaps of unlike atoms among them, lowered it, and r²SCAN relaxed it to about zero stress. Such a glass can still settle further, and a deposited film can be more porous, less pure or crystalline.", "atoms_in_a_cell": {"N": 36, "Ta": 72}, "in_r²SCAN_without_spin": {"density_g_cm3": 14.87, "one_cell's_rough_bulk_modulus_GPa": 240, "states_at_the_Fermi_level_per_eV_and_atom": 0.42, "mean_Bader_charges_e": {"N": -1.76, "Ta": 0.88}}}, "over_the_hops": {"on_Ta_sites": {"substitution_energy_eV": {"count": 4, "mean": {"r²SCAN": 1.22, "PBEsol": 1.13, "RPBE": 1.11}, "r²SCAN's_range": [-0.05, 2.48], "methods'_agreement_beyond_0.05_eV": {"on_each_member's_sign": {"agree": 3, "disagree": 0, "too_close_to_tell": 1}, "on_each_pair's_order": {"agree": 6, "disagree": 0}}}, "activation_over_the_host's_own_atom_eV": {"count": 2, "mean": {"r²SCAN": -0.94, "PBEsol": -0.92, "RPBE": -0.94}, "r²SCAN's_range": [-1.11, -0.77], "r²SCAN's_standard_error": 0.17, "methods'_agreement_beyond_0.05_eV": {"on_each_member's_sign": {"agree": 2, "disagree": 0}, "on_each_pair's_order": {"agree": 1, "disagree": 0}}}}}, "hops": [{"hop": 1, "cell": 1, "between_sites_of": "Ta", "left_the_site": "With no vacancy beside it, the guest slid 1.1 Å off the site.", "no_binding": "Beside the vacancy the guest led to an arrangement that is lower for the host's own atom too, and that gain would count as binding.", "doubts": ["At the start, the guest lies over 1 Å from its place in the hop of the host's own atom.", "Some of these results are doubtful; see the notes after them."], "substitution_energy_eV": {"r²SCAN": 0.8, "PBEsol": 0.7, "RPBE": 0.66}, "barrier_of_the_host's_own_atom_eV": {"r²SCAN": 0.29, "PBEsol": 0.47, "RPBE": 0.35}, "vacancy's_formation_energy_with_no_guest_eV": {"r²SCAN": 2.66, "PBEsol": 2.77, "RPBE": 2.37}, "in_r²SCAN": {"with_no_vacancy": {"distance_from_the_site_Å": 1.1, "neighbours": {"N": {"count": 1, "shortest_Å": 1.8, "mean_Å": 1.8}, "Ta": {"count": 6, "shortest_Å": 2.57, "mean_Å": 2.71}}, "charge_e": -0.03, "volume_Å³": 15.6, "moment_μB": 0.0}, "at_the_start": {"neighbours": {"N": {"count": 1, "shortest_Å": 1.8, "mean_Å": 1.8}, "Ta": {"count": 6, "shortest_Å": 2.58, "mean_Å": 2.84}}, "charge_e": 0.18, "volume_Å³": 17.3, "moment_μB": 0.0, "atoms_near": "N 0.00 -0.58 -1.71; Ta 2.46 0.54 0.57; Ta -1.84 0.75 -1.69; N 1.08 2.06 1.30; Ta 0.53 2.75 -0.51; Ta 0.77 -1.35 2.42; Ta 2.03 -1.56 -1.58; N -0.65 -2.56 1.52; N -0.59 0.06 3.02; Ta 0.93 0.96 -2.79; N 2.26 1.72 -1.41; N -2.48 -1.27 -1.87; Ta -2.30 -1.05 2.25; Ta 0.64 -3.49 0.28; Ta 0.94 1.44 3.14"}, "at_the_top": {"neighbours": {"N": {"count": 2, "shortest_Å": 2.18, "mean_Å": 2.19}, "Ta": {"count": 5, "shortest_Å": 2.59, "mean_Å": 2.8}}, "charge_e": 0.23, "volume_Å³": 16.3, "moment_μB": 0.0, "atoms_near": "N -0.49 -0.08 2.12; N 0.27 -0.79 -2.02; N 1.31 1.77 0.98; Ta -1.58 0.43 -2.00; Ta 2.64 0.21 0.24; Ta 0.79 2.53 -0.83; Ta 1.00 -1.61 2.11; N -0.42 -2.80 1.17; Ta -2.11 -1.36 1.89; Ta 1.17 1.13 2.84; N 2.47 1.41 -1.69; Ta 1.16 0.72 -3.11; Ta 2.24 -1.82 -1.93; N -2.25 -1.56 -2.20"}, "moving_most_across_the_top": "the guest", "at_the_end": {"neighbours": {"Ta": {"count": 8, "shortest_Å": 2.44, "mean_Å": 2.8}}, "charge_e": -0.85, "volume_Å³": 19.1, "moment_μB": 0.0}, "jump_Å": 3.24, "neighbours_left_behind": 6, "other_atoms_that_moved_over_1_Å": [], "band": [[0.0, 0.0], [0.1, 0.1], [0.5, 0.46], [0.9, -0.01], [1.3, -0.36], [1.8, -0.7], [2.2, -1.11], [2.7, -1.38], [2.9, -1.24], [3.1, -1.25], [3.2, -1.27]], "band's_warnings": ["neb_end_point"], "moved_with_spin": false, "rise_in_the_cell's_pressure_from_start_to_top_GPa": -0.29, "estimated_change_at_a_relaxed_volume_eV": {"barrier": -0.01}}, "notes_on_the_results": {"doubts": ["At the end, the guest lies over 1 Å from its place in the hop of the host's own atom."]}}, {"hop": 2, "cell": 1, "between_sites_of": "Ta", "substitution_energy_eV": {"r²SCAN": 1.64, "PBEsol": 1.52, "RPBE": 1.49}, "activation_over_the_host's_own_atom_eV": {"r²SCAN": -1.11, "PBEsol": -1.2, "RPBE": -1.21}, "barrier_of_the_host's_own_atom_eV": {"r²SCAN": 1.17, "PBEsol": 1.09, "RPBE": 1.15}, "vacancy's_formation_energy_with_no_guest_eV": {"PBEsol": 1.79, "RPBE": 1.34}, "in_r²SCAN": {"with_no_vacancy": {"distance_from_the_site_Å": 0.7, "neighbours": {"N": {"count": 3, "shortest_Å": 1.8, "mean_Å": 1.86}, "Ta": {"count": 7, "shortest_Å": 2.59, "mean_Å": 2.79}}, "charge_e": 1.49, "volume_Å³": 8.3, "moment_μB": 0.0}, "at_the_start": {"neighbours": {"N": {"count": 3, "shortest_Å": 1.74, "mean_Å": 1.81}, "Ta": {"count": 6, "shortest_Å": 2.46, "mean_Å": 2.82}}, "charge_e": 1.91, "volume_Å³": 8.3, "moment_μB": 0.0, "atoms_near": "N 1.61 0.07 0.65; N -1.11 1.32 0.61; N -1.28 -1.34 -0.01; Ta -0.40 1.87 -1.54; Ta -1.74 -0.56 -1.92; Ta 2.21 1.86 -0.34; Ta -1.20 -1.77 1.99; Ta 2.36 -1.78 0.18; N -0.49 -0.11 2.97; Ta 0.01 -2.97 -0.60; Ta -0.12 3.10 1.05; N -0.23 -2.26 -2.58; Ta -2.15 1.20 2.56; Ta -2.95 2.03 -0.30"}, "at_the_top": {"neighbours": {"N": {"count": 1, "shortest_Å": 1.84, "mean_Å": 1.84}, "Ta": {"count": 6, "shortest_Å": 2.48, "mean_Å": 2.77}}, "charge_e": 0.43, "volume_Å³": 14.1, "moment_μB": 0.0, "atoms_near": "N 0.94 0.34 1.55; Ta -1.32 2.05 -0.39; N 1.93 -1.32 -0.86; N -1.13 -1.57 -1.60; Ta 1.56 -1.59 1.24; Ta 1.36 2.17 0.71; Ta -2.70 -0.23 -0.86; N -2.42 -1.25 0.85; Ta -0.97 -2.70 0.34; N -2.19 1.63 1.66; Ta 3.04 0.60 -0.89; Ta 0.75 -2.39 -2.16; Ta 1.06 2.32 -2.34; Ta -1.87 -1.21 2.79"}, "moving_most_across_the_top": "N, 2.5 Å from the guest", "at_the_end": {"neighbours": {"N": {"count": 2, "shortest_Å": 1.84, "mean_Å": 1.84}, "Ta": {"count": 8, "shortest_Å": 2.54, "mean_Å": 2.91}}, "charge_e": 0.89, "volume_Å³": 12.4, "moment_μB": 0.0}, "jump_Å": 2.49, "neighbours_left_behind": 5, "other_atoms_that_moved_over_1_Å": [], "band": [[0.0, 0.0], [0.1, 0.22], [0.2, 0.3], [0.4, 0.02], [1.4, -0.5], [1.4, -0.29], [1.4], [1.9, -0.14], [2.5, -0.59]], "band's_warnings": ["neb_end_point"], "moved_with_spin": false, "rise_in_the_cell's_pressure_from_start_to_top_GPa": -0.34, "estimated_change_at_a_relaxed_volume_eV": {"barrier": -0.02}}}, {"hop": 3, "cell": 2, "between_sites_of": "Ta", "no_binding": "Beside the vacancy the guest led to an arrangement that is lower for the host's own atom too, and that gain would count as binding.", "doubts": ["Some of these results are doubtful; see the notes after them."], "substitution_energy_eV": {"r²SCAN": -0.05, "PBEsol": -0.26, "RPBE": -0.04}, "barrier_of_the_host's_own_atom_eV": {"r²SCAN": 0.72, "PBEsol": 0.58, "RPBE": 0.71}, "vacancy's_formation_energy_with_no_guest_eV": {"r²SCAN": 1.71, "PBEsol": 1.98, "RPBE": 1.4}, "in_r²SCAN": {"with_no_vacancy": {"distance_from_the_site_Å": 0.2, "neighbours": {"N": {"count": 1, "shortest_Å": 1.94, "mean_Å": 1.94}, "Ta": {"count": 9, "shortest_Å": 2.63, "mean_Å": 2.88}}, "charge_e": -0.33, "volume_Å³": 16.7, "moment_μB": 0.0}, "at_the_start": {"neighbours": {"N": {"count": 1, "shortest_Å": 1.92, "mean_Å": 1.92}, "Ta": {"count": 6, "shortest_Å": 2.74, "mean_Å": 2.88}}, "charge_e": -0.13, "volume_Å³": 19.4, "moment_μB": 0.0, "atoms_near": "N 1.02 -1.10 -1.20; Ta -0.40 2.47 -1.11; Ta -0.44 -1.02 2.52; Ta 0.44 -2.77 -0.16; Ta 2.43 0.52 -1.34; Ta -2.44 -1.51 0.30; N -0.87 2.55 1.12; N -2.04 -1.55 -1.75; Ta -2.54 0.46 -1.95; Ta 0.04 -0.77 -3.17; Ta -2.89 1.29 0.97; N -2.48 2.27 -0.85; N 0.39 -2.99 1.85"}, "at_the_top": {"neighbours": {"Ta": {"count": 4, "shortest_Å": 2.5, "mean_Å": 2.75}}, "charge_e": -0.76, "volume_Å³": 22.8, "moment_μB": 0.0, "atoms_near": "Ta -0.99 -1.17 1.98; Ta 1.68 0.29 -1.89; Ta 0.81 -2.54 -0.44; N 0.68 -1.64 -2.27; N -1.38 2.52 0.31; N -0.29 0.62 2.96; Ta -2.84 -1.55 -0.36; Ta -1.01 2.61 -1.87; Ta 0.48 3.23 0.95; Ta 1.66 -0.27 2.95; N -0.23 -3.29 1.09; Ta 3.27 -1.25 0.25; Ta -3.32 1.26 0.10"}, "moving_most_across_the_top": "the guest", "at_the_end": {"neighbours": {"Ta": {"count": 5, "shortest_Å": 2.59, "mean_Å": 2.66}}, "charge_e": -0.86, "volume_Å³": 21.4, "moment_μB": 0.0}, "jump_Å": 1.84, "neighbours_left_behind": 4, "other_atoms_that_moved_over_1_Å": [], "band": [[0.0, 0.0], [0.1, 0.19], [0.2, 0.21], [0.5, 0.29], [0.6, 0.22], [0.9], [1.6, 0.06], [1.9, -0.06], [1.8, 0.08]], "band's_warnings": ["neb_end_point"], "other_bands'_tops_eV": ["0.64"], "moved_with_spin": false, "rise_in_the_cell's_pressure_from_start_to_top_GPa": 0.42, "estimated_change_at_a_relaxed_volume_eV": {"barrier": 0.01}}, "notes_on_the_results": {"doubts": ["At the end, the guest lies over 1 Å from its place in the hop of the host's own atom."]}}, {"hop": 4, "cell": 3, "between_sites_of": "Ta", "substitution_energy_eV": {"r²SCAN": 2.48, "PBEsol": 2.54, "RPBE": 2.32}, "activation_over_the_host's_own_atom_eV": {"r²SCAN": -0.77, "PBEsol": -0.65, "RPBE": -0.68}, "barrier_of_the_host's_own_atom_eV": {"r²SCAN": 0.5, "PBEsol": 0.61, "RPBE": 0.48}, "vacancy's_formation_energy_with_no_guest_eV": {"PBEsol": 2.78, "RPBE": 2.59}, "in_r²SCAN": {"with_no_vacancy": {"distance_from_the_site_Å": 0.4, "neighbours": {"N": {"count": 3, "shortest_Å": 1.77, "mean_Å": 1.81}, "Ta": {"count": 7, "shortest_Å": 2.61, "mean_Å": 2.92}}, "charge_e": 2.05, "volume_Å³": 7.0, "moment_μB": 0.0}, "at_the_start": {"neighbours": {"N": {"count": 3, "shortest_Å": 1.78, "mean_Å": 1.83}, "Ta": {"count": 5, "shortest_Å": 2.57, "mean_Å": 2.93}}, "charge_e": 1.99, "volume_Å³": 8.7, "moment_μB": 0.0, "atoms_near": "N -0.63 -1.63 0.32; N -0.07 -0.29 -1.83; N -1.38 1.24 0.19; Ta 2.25 0.78 0.96; N 1.29 2.29 -0.06; N 2.56 -0.06 -0.83; Ta -2.65 -0.60 0.81; Ta -0.50 -2.46 -1.58; Ta -1.97 1.27 -1.92; Ta 1.89 -1.09 -2.38; Ta -0.39 3.28 -0.59; Ta -1.19 2.21 2.25; Ta 1.29 -3.12 0.99"}, "at_the_top": {"neighbours": {"N": {"count": 2, "shortest_Å": 1.75, "mean_Å": 1.79}, "Ta": {"count": 5, "shortest_Å": 2.54, "mean_Å": 2.96}}, "charge_e": 1.75, "volume_Å³": 10.1, "moment_μB": 0.0, "atoms_near": "N -0.63 -1.62 0.16; N -1.35 1.23 0.03; N -0.26 -0.41 -2.23; Ta 2.30 0.79 0.75; N 1.34 2.29 -0.24; N 2.58 -0.06 -1.06; Ta -2.65 -0.63 0.66; Ta -0.47 -2.49 -1.73; Ta -1.91 1.31 -2.09; Ta -1.14 2.23 2.08; Ta 1.86 -1.08 -2.58; Ta -0.34 3.28 -0.77; Ta 1.35 -3.18 0.85"}, "moving_most_across_the_top": "the guest", "at_the_end": {"neighbours": {"Ta": {"count": 9, "shortest_Å": 2.67, "mean_Å": 2.82}}, "charge_e": -1.05, "volume_Å³": 19.4, "moment_μB": 0.0}, "jump_Å": 2.58, "neighbours_left_behind": 6, "other_atoms_that_moved_over_1_Å": [], "band": [[0.0, 0.0], [0.2, 0.15], [0.7, -0.41], [1.3, -1.29], [1.8, -2.56], [2.3, -3.3], [2.6, -3.54]], "moved_with_spin": false, "rise_in_the_cell's_pressure_from_start_to_top_GPa": 0.13, "estimated_change_at_a_relaxed_volume_eV": {"barrier": 0.0}}}], "run_times": ["r²SCAN relaxations and elastic bands in our DFT code, for a hop into a vacancy, 4 runs (107 atoms): 40 to 65 s each on one H200.", "searches for lower electronic states, and single points in r²SCAN, PBEsol and RPBE, in our DFT code, 10 runs (107 to 108 atoms): 59 to 171 s each on one H200.", "a search for paths on the learned potential PET-MAD-S 1.6, 4 runs (107 atoms): 624 to 1,175 s each on 4 vCPUs (AMD EPYC).", "r²SCAN relaxations and elastic bands in our DFT code, for a hop into a vacancy, 4 runs (107 atoms): 810 to 2,139 s each on 16 vCPUs (AMD EPYC, Intel Xeon).", "r²SCAN relaxations in our DFT code, of a guest on the host's site, 4 runs (108 atoms): 339 to 531 s each on 8 vCPUs (AMD EPYC).", "searches for lower electronic states, and single points in r²SCAN, PBEsol and RPBE, in our DFT code, 4 runs (108 atoms): 1,905 to 2,347 s each on 16 vCPUs (AMD EPYC).", "r²SCAN relaxation of an element's crystal in our DFT code, 2 runs (1 to 2 atoms): 6 to 11 s each on 8 vCPUs (AMD EPYC).", "PBEsol relaxation of an element's crystal in our DFT code, 2 runs (1 to 2 atoms): 5 to 8 s each on 8 vCPUs (AMD EPYC).", "RPBE relaxation of an element's crystal in our DFT code, 2 runs (1 to 2 atoms): 6 to 9 s each on 8 vCPUs (AMD EPYC).", "searches for lower electronic states, and single points in r²SCAN, PBEsol and RPBE, in our DFT code (108 atoms): 56 s on one H100."]}